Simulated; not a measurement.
{"subject": "cubic SrTiO₃ with Ge on 3.7% of the Ti sites (6.2×10²⁰ cm⁻³)", "series": ["Dopants on 3.7% of the Ti sites of cubic SrTiO₃ (6.2×10²⁰ cm⁻³)", "Ge on Ti in cubic SrTiO₃"], "host": {"name": "cubic SrTiO₃", "space_group": "Pm-3m", "conventional_vectors_ang": {"a": [3.907, 0.0, 0.0], "b": [0.0, 3.907, 0.0], "c": [0.0, 0.0, 3.907]}, "about": "Its lattice was relaxed beforehand in our DFT code, with r²SCAN. It's kept cubic, as at room temperature, though its octahedra would turn at 0 K.", "conduction_edge_at": "Γ", "valence_edge_at": "R"}, "cell": {"about": "One neutral dopant in a periodic cell with the undoped lattice, so the dopants form an ordered array, all of them substitutional, with no pairs, clusters or compensating defects. It doesn't show whether so much can be dissolved, or how much of it would be active in a real sample. In particular, one neutral dopant can't form a negative DX centre by taking another's electron.", "formula": "Sr27Ti26O81Ge", "nearest_dopants_apart_ang": 11.7, "vectors_ang": [[11.72, 0.0, 0.0], [0.0, 11.72, 0.0], [0.0, 0.0, 11.72]]}, "structure": {"method": "r²SCAN in VASP 6.6.1 (our patched build), on a k-mesh of 3×3×3, through Γ, with our own optimiser. PBEsol first relaxed 6 starts with no symmetry in a cell of 80 atoms: the dopant on its site, with its neighbours moved out or in, with a bond broken in either of two ways, and shaken. r²SCAN then relaxed the lowest few there, each with the symmetry that it nearly had, and the best once more with no symmetry and a bond stretched. The lowest, and up to three others that might be lower at this concentration, were then relaxed in this cell. A form with less symmetry is taken only if it's lower by about 0.03 eV. In r²SCAN, a dopant whose valence differs from the replaced atom's began with a moment, and unless one is given lost it, or was lower without it. A hybrid's own relaxation, which wasn't run, might trap a carrier that this leaves free.", "site": "Ti site, beside 6 O", "point_group": "m-3m", "keeps_the_site's_symmetry": true, "dopant's_move_ang": 0.0, "bonds_ang": ["O 1.911", "O 1.911", "O 1.911", "O 1.911", "O 1.911", "O 1.911"], "the_replaced_atom's_bonds_ang": ["O 1.953", "O 1.953", "O 1.953", "O 1.953", "O 1.953", "O 1.953"], "atoms_near_the_dopant_ang": ["Ge 0.000 0.000 0.000", "O -1.911 0.000 0.000", "O 0.000 -1.911 0.000", "O 0.000 0.000 -1.911", "O 0.000 0.000 1.911", "O 0.000 1.911 0.000", "O 1.911 0.000 0.000", "Sr -1.947 -1.947 -1.947", "Sr -1.947 -1.947 1.947", "Sr -1.947 1.947 -1.947", "Sr -1.947 1.947 1.947", "Sr 1.947 -1.947 -1.947", "Sr 1.947 -1.947 1.947", "Sr 1.947 1.947 -1.947", "Sr 1.947 1.947 1.947", "Ti 0.000 0.000 3.890", "Ti 0.000 0.000 -3.890", "Ti 0.000 3.890 0.000", "Ti 0.000 -3.890 0.000", "Ti 3.890 0.000 0.000", "Ti -3.890 0.000 0.000"]}, "lattice_strain": {"method": "r²SCAN in VASP 6.6.1 (our patched build): the doped cell's stress, less the undoped cell's and corrected for the plane waves' cutoff and the forces left on its atoms, over the host's stiffness. This is the strain that would free the cell, to first order, averaged over the dopant's orientations. It includes the free carriers' own effect. The bands below are at the undoped lattice, and the gap's further change is the undoped host's under this strain, in r²SCAN.", "known_error": "Against measured lattices, for 17 dopants in Si, Ge, diamond, GaAs, GaSb and two oxides, the median error in the strain over the dopants' density was 0.25 Å³, or 9%, with every sign right, which passed our check. In those oxides, Nb's in SrTiO₃ was 1% too large, and Sn's in In₂O₃ 37% too small. It has no layered host.", "mean_linear_strain_percent": -0.102, "linear_strain_over_the_dopants'_density_ang3": -1.64, "gap's_further_change_eV": 0.007}, "bands": {"method": "Each method is a self-consistent run in VASP 6.6.1 (our patched build) on the structure above, with a Gaussian smearing of 0.08 eV and no spin–orbit coupling. Our own script unfolds its orbitals by projecting them on the host's Bloch states. A doped cell's band edge is where most of the weight of the host's edge state has gone, so the dopant's own states may lie in the gap beyond it. Where the dopant splits degenerate states, an edge or valley is the mean of those that fold onto one k-point of the cell. Changes are from the same cell with no dopant, and an edge's own shift is against the mean potential at the cores of the host's atoms beyond the dopant's neighbours. A share on an atom is that of the weight within all the atoms' spheres. Carriers count as free where over half of their orbital (or 35%, if that gives a whole number of them) lies on the host's few states nearest the edge, or nearly all on its nearest dozen, and the edge itself holds some. Two filled orbitals that share one such state evenly count as one. The plane waves reach 430 eV, with the PAW files Ge_d_GW, O_GW, Sr_sv and Ti_sv. The array folds host states near the conduction edge onto each other, and the dopant's self-consistent potential mixes them. The scattering potential is the root-mean-square matrix element between those that first become nearly level, about 0.04 eV from the edge and 0.54 Å⁻¹ apart, times the cell's volume. Where a second band is nearly level at the same wavevector, the mean includes the element with it too, which may be zero by symmetry. In the Born approximation the rate of scattering between them goes as its square. It isn't a mobility, and says nothing of scattering between other states. It's left out where the dopant mixes them strongly with further levels.", "known_error": "For 11 isovalent dopants in tetrahedral hosts and In₂O₃, HSE06's change of gap, with the lattice free, always had the measured sign, and a median error of 0.02 eV, or 18% (15 to 34% in the meta-GGAs). It missed our check on the differences between one host's dopants. In our tests on F in ZnO and Al in Si, a cutoff of 620 eV with finer grids moved the meta-GGAs' change of gap, Fermi level and mass by at most 1%. For Al in 54 atoms of Si, a finer k-mesh moved HSE06's by 3%, 1% and under 1%. The array's shape matters. For 147 dopants in two shapes of cell, scaled to one concentration, r²SCAN's change of gap differed by a median of 0.012 eV (28% of it), and for one in ten by over 0.04 eV, or more than its own size.", "r²SCAN, a meta-GGA": {"k_mesh": "4×4×4, shifted off Γ", "spin": "It was run without spin.", "outcome": "It gives no free carriers.", "undoped_gap_eV": 2.279, "gap_change_eV": 0.015, "conduction_edge": {"shift_eV": 0.023, "weight_kept_percent": 88, "on_the_dopant_percent": 0.0, "split_between": [{"shift_eV": 0.023, "weight_percent": 88}, {"shift_eV": 0.23, "weight_percent": 9}]}, "valence_edge": {"shift_eV": 0.008, "weight_kept_percent": 100, "on_the_dopant_percent": 0.0}, "gap_between_the_cell's_filled_and_empty_bands_at_the_k_points_run_eV": 2.294, "conduction_band_at_the_level_that_one_electron_for_each_dopant_would_reach": {"slope_over_the_undoped_band's": 1.0, "at_each_pair_of_k_points": [0.98, 1.0, 1.0, 1.0], "with_only_the_seven_nearest_put_down_to_the_array": 1.0, "with_the_array's_own_slowing": 0.99, "weight_kept_percent": 82, "on_the_dopant_percent": 0.0, "on_the_replaced_atom_when_undoped_percent": 3.6}, "scattering_potential_for_electrons_eV_ang3": 43.0}, "TASK, a meta-GGA made for band gaps": {"k_mesh": "4×4×4, shifted off Γ", "spin": "It was run without spin.", "outcome": "It gives no free carriers.", "undoped_gap_eV": 2.708, "gap_change_eV": 0.01, "conduction_edge": {"shift_eV": 0.018, "weight_kept_percent": 86, "on_the_dopant_percent": 0.0, "split_between": [{"shift_eV": 0.018, "weight_percent": 86}, {"shift_eV": 0.213, "weight_percent": 11}]}, "valence_edge": {"shift_eV": 0.008, "weight_kept_percent": 100, "on_the_dopant_percent": 0.0}, "gap_between_the_cell's_filled_and_empty_bands_at_the_k_points_run_eV": 2.711, "conduction_band_at_the_level_that_one_electron_for_each_dopant_would_reach": {"slope_over_the_undoped_band's": 1.01, "at_each_pair_of_k_points": [0.99, 1.02, 1.02, 0.99], "with_only_the_seven_nearest_put_down_to_the_array": 1.01, "with_the_array's_own_slowing": 0.99, "weight_kept_percent": 80, "on_the_dopant_percent": 0.0, "on_the_replaced_atom_when_undoped_percent": 3.6}}, "LAK, a meta-GGA made for gaps and bonding": {"k_mesh": "4×4×4, shifted off Γ", "spin": "It was run without spin.", "outcome": "It gives no free carriers.", "undoped_gap_eV": 2.488, "gap_change_eV": 0.014, "conduction_edge": {"shift_eV": 0.023, "weight_kept_percent": 88, "on_the_dopant_percent": 0.0, "split_between": [{"shift_eV": 0.023, "weight_percent": 88}, {"shift_eV": 0.223, "weight_percent": 9}]}, "valence_edge": {"shift_eV": 0.009, "weight_kept_percent": 100, "on_the_dopant_percent": 0.0}, "gap_between_the_cell's_filled_and_empty_bands_at_the_k_points_run_eV": 2.501, "conduction_band_at_the_level_that_one_electron_for_each_dopant_would_reach": {"slope_over_the_undoped_band's": 1.0, "at_each_pair_of_k_points": [0.98, 1.0, 1.0, 1.0], "with_only_the_seven_nearest_put_down_to_the_array": 1.0, "with_the_array's_own_slowing": 0.99, "weight_kept_percent": 83, "on_the_dopant_percent": 0.0, "on_the_replaced_atom_when_undoped_percent": 3.6}, "scattering_potential_for_electrons_eV_ang3": 42.0}, "no_result": {"HSE06": "It wasn't run in this cell."}, "agreement": "The methods agree on the number of free carriers. At the undoped lattice the gap widens in r²SCAN and LAK, and changes by no more than 0.01 eV in TASK."}, "run_times": ["PBEsol relaxation of a doped cell in VASP, 6 runs (80 atoms): 581 to 1,442 s each on 8 vCPUs (AMD EPYC).", "r²SCAN relaxation of a doped cell in VASP (80 atoms): 843 s on 16 vCPUs (Intel Xeon).", "r²SCAN relaxation of a doped cell in VASP, 2 runs (80 to 135 atoms): 1,183 to 4,458 s each on 32 vCPUs (AMD EPYC, Intel Xeon).", "r²SCAN stress of the doped cell in VASP (135 atoms): 1,016 s on 32 vCPUs (AMD EPYC).", "r²SCAN stress of the undoped cell in VASP (135 atoms): 1,156 s on 32 vCPUs (AMD EPYC).", "r²SCAN bands of the doped cell in VASP (135 atoms): 1,890 s on 32 vCPUs (AMD EPYC).", "r²SCAN bands of the undoped cell in VASP (135 atoms): 1,382 s on 32 vCPUs (AMD EPYC).", "TASK bands of the doped cell in VASP (135 atoms): 1,931 s on 32 vCPUs (AMD EPYC).", "TASK bands of the undoped cell in VASP (135 atoms): 2,376 s on 32 vCPUs (AMD EPYC).", "LAK bands of the doped cell in VASP (135 atoms): 962 s on 32 vCPUs (AMD EPYC).", "LAK bands of the undoped cell in VASP (135 atoms): 1,164 s on 32 vCPUs (AMD EPYC)."]}